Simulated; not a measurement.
{"material": "amorphous Si₄₉H₃₅C₁₆ at 2.023 g/cm³", "family": "covalent amorphous films", "design": {"base": "Si", "second": "C", "second_percent": 16, "third": "H", "third_percent": 35, "fourth": null, "fourth_percent": 0, "packing": 92}, "nominal_atomic_percent": {"C": 16.0, "H": 35.0, "Si": 49.0}, "method": "One cell of this glass, which learned potentials quenched from the melt and DFT then relaxed. One cell's values scatter about the glass's. Springs hindered gas molecules from forming while it was hot, and where there is Si they also hinder any O from bonding to C or H. The density is an input. So fast a quench leaves far more dangling bonds than a real film has, and the composition may really crystallise or unmix. VASP then calculated the cells in r²SCAN+rVV10 at one k-point, without spin. A cell counts as relaxed if no force is over 0.15 eV/Å. A learned potential proposes how the ions follow a strain or a field, and directions in which it slides are pinned. That can leave one cell's modulus a fifth too high. The moduli are Voigt's averages, an upper bound. Neighbours are counted within 0.4 Å of the sum of their covalent radii but not across four-membered rings, and their means are over the atoms other than hydrogen. The mean bond length averages each kind of bond's median, and leaves out bonds to hydrogen. The formation energy is from the elements' crystals and molecules, whose runs had their own cutoff and k-meshes, with no correction. The electrons' responses are plain r²SCAN's. The spectrum is of independent electrons on a finer mesh, with the empty bands raised by HSE06's shift. The index is at 633 nm, from ε∞ in a finite field, with that spectrum's dispersion. A defect's absorption can pull a cell's index below √ε∞.", "check_against_measurements": {"summary": "Against measurements on deposited films, at their measured densities, this method's mean error, and its root-mean-square error in a change, were: Young's modulus 15% high and 31% (9 cases, and 4 with no value); index 31% high and 76% (10 cases, and 7 with no value); dielectric constant κ 4% low and 23% (13 cases, and 1 with no value). Over amorphous materials of all sorts, they were 1% high and 2% for 50 bond lengths, and 1% high and 13% for 53 coordination numbers. The index did no better than predicting no change. No formation energy or thermal conductivity was compared.", "properties": {"Young's modulus": {"bar": "missed, with an error in a change of 31%, against a bar of 22% and 143% for predicting no change", "least_change_taken_as_resolved": "37%"}, "dielectric constant κ": {"bar": "missed, with an error in a change of 23%, against a bar of 15% and 40% for predicting no change", "least_change_taken_as_resolved": "27%"}, "mean bond length": {"bar": "missed, with an error in a change of 2.7% among films, against a bar of 2% and 22% for predicting no change", "least_change_taken_as_resolved": "4%"}, "mean coordination number": {"bar": "missed, with an error in a change of 13% (15% among films), against a bar of 10% and 69% for predicting no change", "least_change_taken_as_resolved": "17%"}}, "failed": {"refractive index": "an error in a change of 76%, against a bar of 3.5% and 18% for predicting no change"}}, "caution": "Some of these results are doubtful; see the notes after them.", "atoms_in_the_cell": {"C": 21, "H": 46, "Si": 65}, "density_g_per_cm3": 2.023, "youngs_modulus_gpa": 76.799, "mean_coordination": 3.93, "mean_bond_length_angstrom": 2.213, "formation_energy_ev_per_atom": 0.131, "pressure_gpa": 2.508, "bulk_modulus_gpa": 58.745, "shear_modulus_gpa": 29.95, "hse06_gap_between_levels_at_gamma_ev": 0.171, "failures": ["It gave no response to a field. Its gap in r²SCAN is under 0.25 eV, which is too narrow for a finite field."], "structure_from_the_learned_potential": {"cubic_cell_side_angstrom": 12.036, "positions_angstrom": {"C": [[11.766, 11.851, 0.623], [3.017, 7.278, 0.499], [8.096, 3.799, 10.804], [5.028, 5.129, 12.036], [11.785, 6.154, 2.099], [5.853, 6.42, 0.175], [5.31, 9.165, 1.58], [11.551, 2.522, 11.638], [8.264, 10.835, 10.816], [2.027, 4.419, 11.433], [2.22, 1.513, 0.626], [10.445, 9.664, 0.558], [11.384, 10.699, 0.078], [1.311, 3.905, 6.896], [8.545, 7.586, 2.363], [10.768, 6.241, 11.406], [1.833, 2.98, 7.969], [5.477, 9.929, 0.253], [1.031, 2.002, 8.482], [10.989, 4.481, 8.684], [8.743, 12.032, 10.01]], "H": [[8.198, 4.204, 11.812], [1.828, 9.355, 2.109], [10.558, 2.139, 11.409], [2.271, 7.09, 1.274], [11.549, 4.351, 9.602], [8.781, 6.141, 9.541], [8.037, 11.156, 11.839], [8.437, 8.174, 11.357], [9.732, 0.341, 10.315], [9.587, 7.87, 2.253], [6.832, 6.246, 0.628], [0.471, 5.984, 1.308], [12.022, 2.068, 8.168], [10.992, 8.749, 0.801], [9.883, 9.988, 1.438], [10.89, 5.579, 1.871], [10.401, 6.411, 10.405], [11.534, 7.212, 2.111], [7.974, 8.094, 1.59], [10.158, 5.145, 8.886], [8.786, 11.793, 8.948], [8.9, 1.502, 1.057], [11.539, 8.359, 3.881], [9.036, 3.32, 10.529], [7.317, 3.035, 10.815], [1.266, 4.531, 0.168], [4.648, 9.702, 2.267], [7.317, 10.488, 10.395], [8.209, 4.692, 2.4], [6.271, 9.127, 2.1], [10.077, 6.686, 0.082], [10.829, 5.173, 11.593], [1.547, 4.361, 10.458], [11.752, 6.693, 11.507], [11.831, 3.218, 10.86], [8.465, 6.513, 2.207], [11.797, 10.477, 11.128], [5.411, 4.524, 11.193], [5.941, 9.299, 11.527], [11.491, 3.073, 0.544], [6.782, 1.225, 0.162], [6.149, 10.775, 0.396], [10.606, 3.517, 8.349], [11.417, 2.974, 5.063], [0.992, 8.972, 12.006], [8.049, 0.833, 10.12]], "Si": [[4.294, 6.333, 3.423], [1.249, 0.452, 9.515], [8.355, 3.529, 3.329], [3.801, 10.632, 11.773], [11.822, 10.862, 8.442], [10.511, 0.129, 6.967], [2.384, 8.772, 11.574], [9.301, 10.315, 6.264], [7.689, 5.136, 9.559], [4.552, 2.06, 10.217], [2.484, 8.407, 9.271], [0.442, 5.582, 3.71], [7.585, 4.474, 7.279], [6.834, 8.038, 8.381], [1.556, 1.669, 2.376], [5.574, 9.825, 7.589], [0.69, 1.056, 11.7], [6.209, 6.258, 6.885], [3.46, 10.323, 8.285], [8.845, 1.582, 6.069], [3.941, 6.646, 9.466], [7.967, 8.035, 4.08], [3.509, 11.985, 9.862], [1.772, 3.635, 3.534], [11.114, 9.226, 5.038], [4.895, 1.224, 7.831], [6.109, 6.789, 10.276], [9.357, 9.312, 11.09], [2.244, 6.755, 4.6], [0.01, 5.251, 7.379], [7.827, 10.376, 4.507], [3.664, 3.105, 8.338], [10.748, 8.883, 9.227], [4.698, 8.922, 5.609], [6.686, 1.85, 3.292], [3.078, 0.088, 3.29], [3.058, 2.93, 11.881], [3.697, 0.418, 1.111], [0.531, 0.47, 5.819], [5.929, 7.16, 4.797], [9.589, 7.467, 5.677], [4.193, 0.468, 5.294], [5.851, 10.904, 5.541], [4.262, 5.253, 7.691], [0.615, 9.226, 6.796], [10.824, 5.506, 5.411], [9.024, 8.501, 7.694], [8.413, 0.505, 3.973], [0.497, 7.497, 8.354], [11.536, 0.587, 2.283], [4.742, 3.701, 1.215], [9.121, 3.897, 5.545], [4.086, 4.027, 3.466], [9.553, 1.729, 2.38], [2.434, 5.326, 6.394], [11.919, 11.177, 4.006], [4.698, 7.412, 1.324], [0.816, 2.776, 5.437], [1.857, 10.186, 3.344], [3.303, 5.764, 11.459], [2.423, 9.044, 5.263], [2.458, 11.289, 6.421], [5.254, 2.546, 4.954], [6.707, 2.372, 6.859], [5.757, 1.619, 1.165]]}}, "structure_relaxed_by_dft": {"cubic_cell_side_angstrom": 12.036, "positions_angstrom": {"C": [[11.758, 11.841, 0.605], [3.018, 7.327, 0.509], [8.152, 3.911, 10.914], [5.005, 5.162, 12.03], [11.699, 6.089, 2.085], [5.847, 6.448, 0.186], [5.315, 9.214, 1.591], [11.555, 2.507, 11.633], [8.322, 10.799, 10.835], [1.997, 4.464, 11.472], [2.195, 1.516, 0.62], [10.505, 9.613, 0.565], [11.424, 10.661, 0.074], [1.316, 3.931, 6.929], [8.513, 7.595, 2.33], [10.897, 6.181, 11.291], [1.835, 3.026, 8.042], [5.531, 9.936, 0.243], [1.05, 2.0, 8.481], [10.872, 4.335, 8.596], [8.796, 12.014, 10.044]], "H": [[8.245, 4.383, 11.899], [1.878, 9.371, 2.104], [10.56, 2.157, 11.351], [2.282, 7.143, 1.301], [11.363, 4.059, 9.524], [8.759, 6.171, 9.483], [8.106, 11.111, 11.869], [8.473, 8.127, 11.374], [9.809, 0.289, 10.313], [9.532, 7.961, 2.217], [6.832, 6.251, 0.623], [0.415, 6.017, 1.302], [0.025, 2.008, 8.082], [11.056, 8.693, 0.8], [9.948, 9.938, 1.453], [10.873, 5.418, 1.834], [10.543, 6.287, 10.274], [11.326, 7.112, 2.104], [7.901, 8.059, 1.555], [10.025, 4.974, 8.827], [8.784, 11.8, 8.973], [8.885, 1.543, 1.063], [11.727, 8.328, 3.827], [9.117, 3.468, 10.655], [7.41, 3.11, 10.983], [1.264, 4.583, 0.241], [4.608, 9.758, 2.233], [7.365, 10.466, 10.417], [8.208, 4.697, 2.441], [6.25, 9.195, 2.165], [10.174, 6.634, 11.969], [10.997, 5.125, 11.535], [1.47, 4.426, 10.515], [11.862, 6.68, 11.391], [11.888, 3.243, 10.912], [8.522, 6.515, 2.174], [11.84, 10.442, 11.122], [5.387, 4.563, 11.178], [5.982, 9.268, 11.535], [11.474, 3.004, 0.572], [6.848, 1.17, 0.223], [6.221, 10.775, 0.368], [10.497, 3.422, 8.119], [11.335, 2.921, 5.139], [1.037, 9.105, 0.08], [8.124, 0.829, 10.209]], "Si": [[4.257, 6.375, 3.435], [1.272, 0.442, 9.504], [8.332, 3.523, 3.357], [3.869, 10.672, 11.737], [11.815, 10.859, 8.423], [10.495, 0.116, 6.95], [2.397, 8.845, 11.616], [9.285, 10.32, 6.243], [7.668, 5.154, 9.598], [4.627, 2.131, 10.296], [2.419, 8.459, 9.311], [0.395, 5.611, 3.72], [7.509, 4.415, 7.338], [6.819, 8.069, 8.393], [1.517, 1.699, 2.388], [5.564, 9.845, 7.598], [0.682, 1.035, 11.671], [6.211, 6.244, 6.927], [3.453, 10.337, 8.32], [8.798, 1.551, 6.064], [3.891, 6.712, 9.468], [7.932, 8.027, 4.056], [3.57, 0.017, 9.84], [1.731, 3.655, 3.586], [11.132, 9.161, 4.953], [4.67, 1.268, 7.729], [6.076, 6.819, 10.282], [9.398, 9.265, 11.103], [2.209, 6.77, 4.636], [12.024, 5.211, 7.432], [7.801, 10.359, 4.497], [3.663, 3.203, 8.454], [10.747, 8.858, 9.199], [4.69, 8.951, 5.603], [6.642, 1.869, 3.289], [3.076, 0.149, 3.264], [3.017, 2.946, 11.874], [3.705, 0.447, 1.084], [0.531, 0.459, 5.811], [5.911, 7.154, 4.833], [9.577, 7.485, 5.641], [4.177, 0.467, 5.278], [5.848, 10.926, 5.551], [4.214, 5.332, 7.702], [0.571, 9.222, 6.761], [10.81, 5.514, 5.454], [9.005, 8.511, 7.671], [8.348, 0.495, 3.971], [0.487, 7.481, 8.327], [11.507, 0.567, 2.272], [4.727, 3.719, 1.211], [9.07, 3.895, 5.592], [4.039, 4.063, 3.506], [9.525, 1.703, 2.405], [2.658, 5.046, 6.099], [11.935, 11.155, 3.986], [4.703, 7.457, 1.341], [0.754, 2.778, 5.485], [1.898, 10.219, 3.322], [3.277, 5.81, 11.466], [2.432, 9.081, 5.248], [2.453, 11.293, 6.438], [5.221, 2.567, 4.964], [6.647, 2.311, 6.872], [5.769, 1.656, 1.125]]}}, "notes_on_the_results": {"known_limit": "A later test found that the cells of amorphous Si₄₉H₃₅C₁₆ at 2.023 g/cm³ (a packing of 92) have partly unmixed. On average, Si is 89% of the atoms in a cell's richer half and 23% in the other, where a random mix would give about 56% and 41%. The means over the cells may therefore depend on their size, and needn't be a uniform film's. "}, "run_times": ["melt and quenches on learned NEPs in LAMMPS, and an anneal on PET-MAD-S 1.6, 6 runs (131 to 132 atoms): 3,554 to 7,071 s each on 4 vCPUs (AMD EPYC, Intel Xeon).", "r²SCAN+rVV10 relaxation in VASP, 5 runs (131 to 132 atoms): 585 to 1,857 s each on 16 vCPUs (AMD EPYC, Intel Xeon).", "r²SCAN response to a field in VASP, 2 runs (131 atoms): 1,865 to 2,813 s each on 16 vCPUs (AMD EPYC).", "r²SCAN+rVV10 force constants in VASP, 2 runs (131 atoms): 750 to 1,275 s each on 16 vCPUs (AMD EPYC).", "r²SCAN+rVV10 elastic constants in VASP, 5 runs (131 to 132 atoms): 736 to 1,734 s each on 16 vCPUs (AMD EPYC, Intel Xeon).", "HSE06 levels in VASP, 3 runs (131 to 132 atoms): 124 to 569 s each on 16 vCPUs (AMD EPYC).", "r²SCAN optical spectrum in VASP, 3 runs (131 to 132 atoms): 428 to 763 s each on 16 vCPUs (AMD EPYC, Intel Xeon).", "r²SCAN response to a field in VASP, with no result: 87 s on 16 vCPUs (Intel Xeon)."]}